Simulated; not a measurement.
{"formula": "PtSb2", "space_group": "Pa-3", "property": "the gap and the moments in HISS, a hybrid with two range separations", "method": {"name": "a middle-range hybrid, starting from the crystal as relaxed in r²SCAN", "program": "dft", "run_in": "HISS", "in_general": "HISS has exact exchange only at middle range (Lucero et al., 2012). Spin–orbit coupling and zero-point motion are left out. Allowing for those, in our tests it usually beat HSE06 in main-group semiconductors above 1.5 eV (tetrahedral ones mostly within 0.3), copper and silver halides, and wide-gap ionic crystals, though there it stays too narrow. Narrower gaps were too wide, and transition-metal oxides' by up to 3 eV. The DFT code gives the levels and the moments, and our own scripts find the band edges among them.", "caveats": ["The authors of HISS fitted its three parameters partly to the band gaps of a small set of solids, and this crystal may have been among them."]}, "notes": ["The DFT code calculated the crystal as relaxed in r²SCAN, with no atom moved, in HISS, which has exact exchange only at middle range, on PBE: at most 36%, where two electrons are 0.8 Å apart, and none where they meet or are far apart."], "values": {"band_gap_by_HISS_in_eV": 0.15, "excess_of_the_least_direct_gap_over_the_band_gap_by_HISS_in_eV": 0.28}, "structure": {"cell": {"a": 6.504}, "sites": [["Pt", "4a", 0, 0, 0], ["Sb", "8c", 0.3754, 0.3754, 0.3754]], "relaxed_in": "r²SCAN", "starting_structure": "a measured one from the Crystallography Open Database"}, "notes_on_the_results": {"notes": ["Band gap (HISS): 0.15 eV, indirect, from a point near k = (0.23, 0, 0) to Γ. At their nearest, the two edges' k-points lie 0.22 Å⁻¹ apart. The least direct gap is 0.43 eV, at a point near k = (0.18, 0, 0). Here k is in the reciprocal axes of the conventional cell.", "Band gap (r²SCAN): none, or under 0.05 eV, as the valence and conduction bands touch or nearly do. The density of states at the Fermi level, averaged over about 0.1 eV, is 0.05 per eV per atom."]}, "run_times": {"this_calculation": ["HISS single point with band energies, 3 runs (12 atoms, 54 k-points): from 2.1 min (bands at 7 k-points) to 3.7 min (bands at 3 k-points) on 16 vCPUs (Intel Xeon), summing to 8.5 min."]}}